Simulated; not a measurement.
{"formula": "Sc2FeCuC", "space_group": "P4/mmm", "property": "magnetic ground state among collinear orders", "method": {"name": "r²SCAN", "program": "dft", "known_error": "On metals of V to Ni other than oxides and halides in our tests, it told rightly whether a magnet has a net moment or is an antiferromagnet in 82 of 96, made strong magnets' net moments 14% too large on average, and gave moments to 13 of 22 that have no magnetic order. Its competing phases and elements may have used any of our builds. Put on one zero, their energies agreed within 0.13 meV per atom in nine of ten, but about one magnetic run in fifty ended in another state."}, "notes": ["The moments are spins alone, and a site's is that within a sphere whose radius is about 0.4 of its atom's shortest bond.", "r²SCAN puts the magnetic metals Cr, Fe and Co too low in energy beside many of their compounds, so one that has been made can seem unstable, most of all where that element is among its competing phases.", "Plain r²SCAN's moments in the antiferromagnetic metals that we tested were about right where the measured ones are large, but 1 to 2 μB too high where those are about 2 μB or less. Plain r²SCAN also gives moments, small or large, to many metals that have no magnetic order."], "caution": "Some of these results are doubtful; see the notes after them.", "structure": {"cell": {"a": 4.535, "c": 3.65}, "sites": [["Sc", "2e", 0, 0.5, 0.5], ["Fe", "1a", 0, 0, 0], ["Cu", "1c", 0.5, 0.5, 0], ["C", "1b", 0, 0, 0.5]], "relaxed_in": "r²SCAN", "starting_structure": "a calculated one from the Alexandria database"}, "values": {"magnetic_order": "antiferromagnetic", "kind_of_order_is_decided_in_this_method": true, "net_moment_μB_per_formula_unit": 0.0, "site_moments_μB": {"Fe": [1.84, -1.84]}, "list_of_orders": [{"order": "the ground state's order (spins opposed in all of the Fe–Fe pairs at 3.65 Å and none at 4.53 Å)", "energy_meV_per_magnetic_atom": -212}, {"order": "spins opposed in all of the Fe–Fe pairs at 3.65 Å and all at 4.53 Å", "energy_meV_per_magnetic_atom": -187}, {"order": "spins opposed in half of the Fe–Fe pairs at 3.65 Å and all at 4.53 Å", "energy_meV_per_magnetic_atom": -101}, {"order": "spins opposed in none of the Fe–Fe pairs at 3.65 Å and all at 4.53 Å (1.3 μB on Fe)", "energy_meV_per_magnetic_atom": -27}, {"order": "parallel spins (1.2 μB on Fe)", "energy_meV_per_magnetic_atom": 0}]}, "ground_state": {"method": "r²SCAN", "program": "dft", "energy_above_hull_meV_per_atom": 78}, "notes_on_the_results": {"notes": ["By their coarse meshes of k-points, the list's energies can be several meV off.", "Spins are opposed in all of the Fe–Fe pairs at 3.65 Å and in none at 4.53 Å. The spins form alternating (001) layers, 3.6 Å apart.", "This is the lowest state found from 23 collinear starts. The list's distances and energies, per Fe, are from rougher runs with fewer k-points, on one structure close to the final one. With the two compared states relaxed and with the full k-points, this state lies 186 meV per Fe below parallel spins. The list leaves out further states, from +288 up."]}}